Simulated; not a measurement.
{"formula": "Li2NpTe3", "space_group": "C2/m", "property": "effective masses", "method": {"name": "r²SCAN+rVV10 without spin–orbit coupling or phonons, as the bare bands' conductivity masses, averaged over each edge's carriers at 300 K", "program": "The DFT code and BoltzTraP2 26.3.1", "known_error": "We have no test on magnets or on bands as narrow as its electrons', whose masses depend strongly on the functional, and whose real carriers often hop as small polarons."}, "notes": ["A carrier's mass is the harmonic mean over directions.", "The distance to the next band is the least at one k-point, among the states within 0.1 eV of the edge.", "The moments are held in their order, which a real crystal may have lost at 300 K. Another order, even of nearly the same energy, can halve or double a heavy mass.", "In reality an actinide's 5f bands are much changed by spin–orbit coupling and by correlation, which are left out, so the figures for any edge that is made of them are only a rough guide.", "Coordinates of k are in the reciprocal axes of the conventional cell.", "The remaining notes are on the crystal's structure and ground state.", "A partly filled 5f shell has several states in r²SCAN, and a calculation can end in one that is up to 0.1 eV per atom above the lowest, with another gap and another ranking of the magnetic orders.", "The ground state's moments on neptunium are the spins alone, without the orbital moments that spin–orbit coupling brings. The real moments on neptunium, and their order, may be quite different, or they may vanish.", "With moments on an open 5f shell, the gap in r²SCAN+rVV10 was typically one to two thirds of HSE06's in our tests, both without spin–orbit coupling, which may narrow them.", "With spin–orbit coupling a gap in r²SCAN+rVV10 is usually too narrow, so it needn't be nearer the real one than the gap without.", "r²SCAN+rVV10 can choose the wrong magnetic order, or give one to a crystal that really has none."], "caution": "Some of these results are doubtful; see the notes after them.", "values": {"electron_mass_mₑ": 6.1, "electron_masses_by_direction_mₑ": {"at 17° from the normal to the ab plane": 4.7, "at 17° from a": 5.9, "along b": 9.1}, "electron_density_of_states_mass_mₑ": 8.0, "effective_density_of_conduction_states_at_300_K_per_cm3": 5.7e+20, "conduction_bottom_at": "zone-boundary point k = (0, 1, 0.5)", "distance_to_the_next_conduction_band_of_its_spin_eV": 0.01, "hole_mass_mₑ": 1.4, "hole_masses_by_direction_mₑ": {"along b": 1.2, "at 10° from [10−1]": 1.3, "at 11° from [101]": 1.6}, "hole_density_of_states_mass_mₑ": 2.5, "effective_density_of_valence_states_at_300_K_per_cm3": 9.8e+19, "valence_top_at": "near k = (0.2, 1, 0.2)", "distance_to_the_next_valence_band_of_its_spin_eV": 0.1}, "structure": {"cell": {"a": 7.488, "b": 12.97, "c": 7.365, "beta": 109.79}, "sites": [["Li", "2a", 0, 0, 0], ["Li", "2d", 0, 0.5, 0.5], ["Li", "4g", 0, 0.3284, 0], ["Np", "4h", 0, 0.1661, 0.5], ["Te", "4i", 0.2483, 0, 0.7564], ["Te", "8j", 0.2488, 0.1678, 0.2483]], "relaxed_in": "r²SCAN+rVV10", "starting_structure": "a calculated one from the Alexandria database"}, "ground_state": {"method": "r²SCAN+rVV10", "program": "dft", "energy_above_hull_meV_per_atom": 76, "magnetic_order": "antiferromagnetic"}, "notes_on_the_results": {"notes": ["HSE06 puts the valence top at zone-boundary point k = (0, 1, 0), so the holes' masses may differ from these."]}, "run_times": {"this_property": ["r²SCAN+rVV10 single point with band energies, 6 runs (12 atoms, 5×5×5 k-mesh, spin-polarised): from 41 s (bands at 1 k-point) to 4.2 min (bands at 265 k-points) on 16 vCPUs, summing to 15 min.", "BoltzTraP2, band interpolation and Boltzmann transport (12 atoms, 18 bands, 560 irreducible k-points): 9 s on 4 vCPUs (Intel Xeon).", "Together these used 4.0 vCPU-hours."]}}